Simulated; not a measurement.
{"formula": "Hf0.733Ti0.267N", "space_group": "Fm-3m", "property": "random alloy", "of": {"alloy": "Hf1-xTixN", "x": 0.267}, "method": {"name": "r²SCAN on a special quasirandom cell of 60 atoms, at 0 K and without the entropy of mixing", "program": "The DFT code, and icet 4.0 for the arrangement", "known_error": "We have no test on such alloys, and in our tests on six alloys of two metals, the mixing energy missed the measured or fitted one by 17 meV per atom on average, and by 48 in Cu–Au."}, "notes": ["Neither end member was found to have moments, and the cell was calculated without spin.", "The distances are means over each shared site's 6 nearest atoms.", "The formation energy is relative to hcp Hf, ω-Ti (lower in r²SCAN than its usual form) and N₂ molecules.", "Our list of phases has no other structure of this formula, so none was compared."], "structure": {"cell": {"a": 4.463}, "sites": [[{"Hf": 0.733, "Ti": 0.267}, "4a", 0, 0, 0], ["N", "4b", 0.5, 0.5, 0.5]], "relaxed_in": "r²SCAN", "starting_structure": "one between the relaxed HfN and TiN, both begun in the structure of HfN, which is a measured one from the Crystallography Open Database"}, "values": {"mixing_energy_meV_per_atom": 13.7, "interaction_parameter_eV_per_shared_site": 0.14, "formation_energy_eV_per_atom": -1.882, "density_g_per_cm3": 11.78, "volume_Å3_per_atom": 11.11, "volume_above_vegards_law_percent": 1.1, "mean_nearest_neighbour_distances_Å": {"Hf–N": 2.24, "Ti–N": 2.22}}, "ground_state": {"method": "r²SCAN", "program": "dft", "energy_above_hull_meV_per_atom": 42}, "notes_on_the_results": {"notes": ["Among measured and predicted phases the hull is of HfN (P6_3/mmc) and TiN (Fm-3m), and lies 28 meV per atom below the end members in this structure, from which the mixing energy is taken.", "The mixing energy takes the end members on the cell's own k-points, and would be 13.0 meV per atom with them on their usual meshes. In our tests on small cells of metals, the k-points left errors of up to 4 meV per atom in the mixing energy.", "The structure is the supercell's average, in HfN's symmetry, and the atoms lie up to 0.08 Å from its sites. A learned potential took the relaxation's first steps, and DFT finished it.", "The HfN on the hull lies 39 meV per atom below a measured form, which is in space group Fm-3m (COD 1539063)."]}, "run_times": {"this_property": ["r²SCAN single point, 10 runs (2 atoms): from 1 s (14×14×14 k-mesh, light settings) to 12 s (4,500 k-points) on 4 vCPUs, summing to 52 s.", "r²SCAN single point (60 atoms, 150 k-points): 9.0 min on 16 vCPUs (AMD EPYC).", "r²SCAN relaxation, 4 runs (2 atoms): from 4 s (17×17×17 k-mesh, 4 steps) to 23 s (21×21×21 k-mesh, 2 steps) on 4 vCPUs, summing to 42 s.", "r²SCAN relaxation (60 atoms, 64 k-points, 6 steps): 20 min on 16 vCPUs (AMD EPYC).", "r²SCAN single point with band energies, 2 runs (2 atoms): 3 s (13×13×13 k-mesh, bands at 332 k-points) and 5 s (12×12×12 k-mesh, bands at 298 k-points) on 4 vCPUs.", "r²SCAN single point with density of states (2 atoms, 18×18×18 k-mesh): 4 s on 4 vCPUs (Intel Xeon).", "r²SCAN+SOC single point with density of states (2 atoms, 18×18×18 k-mesh): 47 s on 4 vCPUs (Intel Xeon).", "The learned potential PET-MAD, first guess at the structure, which DFT may not use (2 atoms): 11 s on 4 vCPUs (Intel Xeon).", "The learned potential PET-MAD, relaxations of the shaken end members, with the choice of their supercell (60 atoms): 26 s on 4 vCPUs (Intel Xeon).", "icet and the learned potential PET-MAD, search for a special quasirandom structure, and its relaxation to start DFT from (60 atoms): 22 s on 4 vCPUs (Intel Xeon).", "Together these used 7.9 vCPU-hours.", "Of these, the runs added for a random alloy's supercell used 7.9 vCPU-hours.", "Its runs, timed or not, include those on its pure end members."]}}